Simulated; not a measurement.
{"material": "amorphous Si₂₄As₂₂Te₅₄", "family": "selector and phase-change alloys", "design": {"base": "Te", "second": "Si", "second_percent": 24, "third": "As", "third_percent": 22, "fourth": null, "fourth_percent": 0}, "nominal_atomic_percent": {"As": 22.0, "Si": 24.0, "Te": 54.0}, "method": "One cell of this glass, which learned potentials quenched from the melt and DFT then relaxed. One cell's values scatter about the glass's. The melts were cooled under a load, which was chosen to bring six trial glasses near their measured densities. So fast a quench leaves more disorder than a real glass has, and the composition may really crystallise or unmix. VASP then calculated the cells in r²SCAN+rVV10 at one k-point, without spin. A cell counts as relaxed if no force is over 0.15 eV/Å. A learned potential proposes how the ions follow a strain or a field, and directions in which it slides are pinned. That can leave one cell's modulus a fifth too high. The moduli are Voigt's averages, an upper bound. Neighbours are counted within 0.4 Å of the sum of their covalent radii but not across four-membered rings, and their means are over the atoms. The mean bond length averages each kind of bond's median. The formation energy is from the elements' crystals and molecules, whose runs had their own cutoff and k-meshes, with no correction. The electrons' responses are plain r²SCAN's. The spectrum is of independent electrons on a finer mesh, with the empty bands raised by HSE06's shift. Tauc's line is fitted where α is 100,000 to 400,000 per cm. The index is at 1550 nm, from that spectrum alone. The index leaves out the defects' absorption, below the Tauc gap or under 0.25 eV in r²SCAN. A nearly gapless cell's index can be a fifth from the others'.", "check_against_measurements": {"summary": "Against measurements on chalcogenide films and glasses, this method's mean error, and its root-mean-square error in a change, were: density 3% low and 4% (32 cases, and 1 with no value); Young's modulus 14% low and 20% (32 cases); index 7% high and 11% (18 cases); dielectric constant κ 4% high and 24% (8 cases, and 2 with no value); Tauc gap 22% low and 29% (27 cases). Over amorphous materials of all sorts, they were 1% high and 2% for 50 bond lengths, and 1% high and 13% for 53 coordination numbers. Between like materials the Tauc gap did no better than predicting no change. There were too few cases to judge dielectric constant κ. No formation energy or thermal conductivity was compared.", "properties": {"density": {"bar": "met", "least_change_taken_as_resolved": "10%"}, "Young's modulus": {"bar": "missed, with an error in a change of 20%, against a bar of 13% and 44% for predicting no change", "least_change_taken_as_resolved": "22%"}, "refractive index": {"bar": "missed, with an error in a change of 11%, against a bar of 3.5% and 22% for predicting no change", "least_change_taken_as_resolved": "13%"}, "mean bond length": {"bar": "missed, with an error in a change of 2.7% among films, against a bar of 2% and 22% for predicting no change", "least_change_taken_as_resolved": "4%"}, "mean coordination number": {"bar": "missed, with an error in a change of 13% (15% among films), against a bar of 10% and 69% for predicting no change", "least_change_taken_as_resolved": "17%"}}, "failed": {"Tauc gap, between like materials": "an error in a change of 29%, against a bar of 9% and 24% for predicting no change"}}, "atoms_in_the_cell": {"As": 22, "Si": 24, "Te": 54}, "density_g_per_cm3": 4.733, "youngs_modulus_gpa": 22.108, "mean_coordination": 2.74, "mean_bond_length_angstrom": 2.552, "formation_energy_ev_per_atom": 0.038, "refractive_index": 3.47, "tauc_gap_ev": 0.945, "bulk_modulus_gpa": 16.999, "shear_modulus_gpa": 8.614, "hse06_gap_between_levels_at_gamma_ev": 0.82, "failures": ["It gave no response to a field. Its Born charges missed their sum rule by over 0.1 e an atom, as a stalled run's can, and it is left out."], "structure_from_the_learned_potential": {"cubic_cell_side_angstrom": 14.814, "positions_angstrom": {"As": [[4.31, 6.154, 9.326], [5.816, 7.169, 4.342], [6.01, 3.025, 8.638], [8.01, 9.901, 4.046], [0.017, 7.169, 14.546], [6.314, 3.651, 10.998], [8.195, 12.099, 7.071], [3.902, 7.142, 2.674], [4.489, 14.413, 1.6], [13.844, 12.192, 1.189], [7.918, 6.755, 7.787], [13.317, 9.018, 3.234], [14.005, 13.972, 2.9], [10.233, 12.871, 0.397], [1.24, 7.407, 10.294], [9.921, 13.901, 7.176], [4.107, 10.732, 2.113], [9.462, 8.36, 2.8], [12.955, 1.649, 8.724], [8.402, 0.902, 6.327], [6.678, 8.898, 7.619], [1.309, 4.523, 7.292]], "Si": [[13.34, 7.262, 1.628], [6.751, 1.388, 11.752], [2.827, 11.156, 7.972], [12.67, 14.747, 10.37], [4.019, 12.401, 0.364], [2.235, 6.515, 8.259], [4.606, 8.686, 0.969], [14.318, 5.785, 10.268], [14.372, 13.011, 7.769], [11.38, 8.096, 4.226], [5.225, 8.339, 9.453], [5.978, 5.325, 7.817], [0.999, 9.827, 7.406], [0.07, 3.92, 11.581], [2.417, 0.212, 2.682], [12.907, 5.996, 13.711], [1.555, 10.04, 14.386], [6.38, 2.427, 0.335], [7.519, 10.738, 0.031], [9.583, 10.933, 5.519], [0.053, 2.107, 10.122], [8.484, 4.68, 10.889], [8.302, 6.905, 10.136], [8.185, 2.063, 8.401]], "Te": [[7.929, 0.875, 13.939], [14.089, 9.519, 13.506], [1.422, 4.274, 0.345], [5.146, 4.875, 5.461], [5.413, 13.579, 5.264], [11.647, 11.023, 2.062], [4.54, 0.244, 11.347], [7.614, 11.857, 2.329], [6.557, 8.026, 11.573], [8.3, 0.057, 10.12], [2.021, 7.906, 6.127], [13.673, 5.173, 7.926], [11.034, 1.846, 3.243], [0.426, 0.849, 1.275], [2.267, 2.72, 9.029], [12.492, 13.702, 14.272], [1.853, 13.265, 8.858], [6.803, 2.391, 2.817], [3.363, 8.429, 13.607], [10.001, 3.68, 9.104], [8.11, 10.486, 9.259], [4.101, 11.11, 5.774], [8.194, 6.188, 3.647], [2.925, 2.217, 4.076], [9.25, 4.592, 13.247], [13.383, 3.505, 13.632], [11.655, 5.582, 4.445], [7.038, 8.309, 0.445], [4.057, 1.478, 14.622], [11.122, 6.787, 0.45], [14.214, 11.18, 6.032], [8.761, 0.443, 2.691], [10.149, 2.76, 5.72], [6.576, 4.819, 14.322], [10.765, 0.69, 11.799], [10.198, 8.634, 10.179], [2.411, 4.21, 12.467], [3.81, 10.287, 10.124], [13.966, 0.426, 6.656], [14.431, 9.228, 9.387], [1.951, 12.435, 13.743], [1.427, 13.218, 4.11], [12.504, 12.441, 9.401], [10.859, 9.004, 6.504], [0.009, 0.165, 11.727], [4.046, 4.814, 1.453], [5.55, 14.103, 8.887], [10.885, 12.96, 4.808], [3.975, 0.832, 6.299], [14.065, 5.301, 3.054], [9.611, 10.996, 13.481], [1.606, 9.939, 2.112], [5.869, 12.049, 13.497], [12.103, 6.407, 11.326]]}}, "structure_relaxed_by_dft": {"cubic_cell_side_angstrom": 14.785, "positions_angstrom": {"As": [[4.312, 6.159, 9.346], [5.823, 7.2, 4.363], [6.086, 3.045, 8.622], [7.968, 9.902, 4.073], [14.738, 7.148, 14.549], [6.329, 3.673, 10.987], [8.255, 12.183, 7.058], [3.866, 7.146, 2.697], [4.538, 14.37, 1.464], [13.786, 12.097, 1.237], [7.922, 6.755, 7.791], [13.309, 9.07, 3.247], [14.061, 13.86, 2.961], [10.165, 12.953, 0.396], [1.229, 7.384, 10.288], [10.012, 13.934, 7.163], [4.107, 10.689, 2.045], [9.43, 8.366, 2.836], [12.892, 1.62, 8.686], [8.477, 0.94, 6.286], [6.663, 8.889, 7.571], [1.37, 4.461, 7.302]], "Si": [[13.243, 7.306, 1.673], [6.832, 1.402, 11.721], [2.798, 11.09, 7.908], [12.607, 14.658, 10.312], [4.01, 12.354, 0.295], [2.237, 6.484, 8.258], [4.593, 8.634, 0.93], [14.261, 5.758, 10.269], [14.317, 12.966, 7.679], [11.385, 8.177, 4.252], [5.186, 8.362, 9.413], [5.969, 5.332, 7.828], [0.976, 9.772, 7.325], [14.755, 3.881, 11.593], [2.53, 0.182, 2.664], [12.801, 6.005, 13.727], [1.553, 9.951, 14.281], [6.274, 2.412, 0.283], [7.52, 10.696, 0.023], [9.58, 10.96, 5.506], [0.009, 2.072, 10.119], [8.487, 4.732, 10.933], [8.283, 6.939, 10.146], [8.288, 2.126, 8.367]], "Te": [[7.952, 0.904, 13.956], [14.03, 9.47, 13.442], [1.447, 4.281, 0.403], [5.097, 4.922, 5.477], [5.316, 13.45, 5.028], [11.481, 11.117, 2.074], [4.628, 0.208, 11.261], [7.573, 11.839, 2.319], [6.547, 8.14, 11.531], [8.38, 0.055, 10.074], [2.001, 7.816, 6.099], [13.698, 5.08, 7.905], [10.847, 2.099, 3.023], [0.463, 0.806, 1.34], [2.27, 2.717, 9.123], [12.493, 13.775, 14.404], [1.835, 13.239, 8.732], [6.557, 2.28, 2.8], [3.351, 8.311, 13.527], [10.067, 3.719, 9.22], [8.045, 10.547, 9.23], [4.141, 10.935, 5.771], [8.208, 6.187, 3.731], [2.906, 2.128, 4.19], [9.18, 4.641, 13.321], [13.277, 3.502, 13.635], [11.598, 5.655, 4.569], [7.05, 8.266, 0.457], [3.998, 1.398, 14.414], [11.015, 6.85, 0.474], [14.178, 11.147, 5.911], [8.681, 0.509, 2.718], [10.288, 2.731, 5.728], [6.527, 4.841, 14.339], [10.75, 0.69, 11.784], [10.191, 8.661, 10.221], [2.335, 4.164, 12.467], [3.726, 10.282, 10.112], [13.866, 0.412, 6.591], [14.376, 9.157, 9.303], [1.931, 12.354, 13.668], [1.594, 13.12, 4.06], [12.437, 12.359, 9.3], [10.835, 9.054, 6.553], [14.751, 0.106, 11.694], [3.962, 4.753, 1.61], [5.685, 13.991, 8.834], [10.924, 12.953, 4.733], [4.281, 0.796, 6.354], [13.89, 5.248, 3.019], [9.641, 10.963, 13.489], [1.64, 9.805, 2.038], [5.878, 11.975, 13.413], [12.033, 6.434, 11.301]]}}, "run_times": ["melt and quench on a learned NEP in LAMMPS, and an anneal on PET-MAD-S 1.6, 6 runs (100 atoms): 991 to 1,262 s each on 4 vCPUs (AMD EPYC).", "r²SCAN+rVV10 relaxation in VASP, 6 runs (100 atoms): 634 to 1,842 s each on 16 vCPUs (AMD EPYC).", "r²SCAN response to a field in VASP, 3 runs (100 atoms): 1,177 to 5,207 s each on 16 vCPUs (AMD EPYC, Intel Xeon).", "r²SCAN+rVV10 force constants in VASP, 2 runs (100 atoms): 538 to 697 s each on 16 vCPUs (AMD EPYC, Intel Xeon).", "r²SCAN+rVV10 elastic constants in VASP, 6 runs (100 atoms): 813 to 2,909 s each on 16 vCPUs (AMD EPYC, Intel Xeon).", "HSE06 levels in VASP, 4 runs (100 atoms): 170 to 227 s each on 16 vCPUs (AMD EPYC).", "r²SCAN optical spectrum in VASP, 4 runs (100 atoms): 537 to 942 s each on 16 vCPUs (AMD EPYC, Intel Xeon).", "r²SCAN response to a field in VASP, with no result: 6,885 s on 16 vCPUs (AMD EPYC)."]}